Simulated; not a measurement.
{"formula": "LiCu3HfS4", "space_group": "P-43m", "property": "relaxed structure and formation energy", "method": {"name": "r²SCAN", "program": "dft", "known_error": "On compounds other than oxides and halides in our tests, it missed measured formation enthalpies by 0.06 eV per atom and volumes by 1.6% on average. Its competing phases and elements may have used any of our builds. Put on one zero, their energies agreed within 0.13 meV per atom in nine of ten, but about one magnetic run in fifty ended in another state."}, "notes": ["A learned potential took the relaxation's first steps, and DFT finished it. No distortion of lower symmetry was looked for, except any that an order of spins or orbitals brings, so the crystal may be unstable against one.", "The values with spin–orbit coupling rest on a further run, with no atom moved. All the others leave it out.", "The hull is built from a list of measured and predicted phases of these elements, in the same method. Most of those were relaxed by a learned potential and then loosely by DFT, which in a few left the potential's cell as it was.", "In our tests the cohesive energies of 22 transition metals missed by 0.4 eV per atom on average, and a compound carries its elements' errors in proportion.", "The formation energy is relative to bcc Li, fcc Cu, hcp Hf and orthorhombic S₈.", "Our list of phases has no other structure of this formula, so none was compared.", "r²SCAN puts Cu's and Ag's filled d levels too high, so such a compound's gap is typically 0.6 to 1.1 eV too narrow, and can close."], "values": {"formation_energy_eV_per_atom": -0.945, "energy_above_hull_meV_per_atom": 50, "cohesive_energy_eV_per_atom": 4.44, "band_gap_eV": 2.24, "gap_is_direct": true, "least_direct_gap_eV": 2.24, "density_g_per_cm3": 4.83, "volume_Å3_per_atom": 19.28, "magnetic_order": "none", "formation_energy_with_spin_orbit_eV_per_atom": -0.945, "band_gap_with_spin_orbit_eV": 2.17, "least_direct_gap_with_spin_orbit_eV": 2.17, "dimensions_of_bonding": 3, "is_polar": false, "nearest_neighbours_Å": {"Hf–S": 2.37, "Cu–S": 2.4, "Li–S": 2.46}, "neighbours": {"Li": "4 S at 2.46 Å [LiS₄ tetrahedron]", "Cu": "4 S at 2.40 Å and 2 Hf at 2.79 Å [CuS₄ tetrahedron]", "Hf": "4 S at 2.37 Å and 6 Cu at 2.79 Å [HfS₄ tetrahedron]", "S": "1 Hf at 2.37 Å, 3 Cu at 2.40 Å and 1 Li at 2.46 Å"}, "shortest_distances_of_other_pairs_Å": {"Li–Cu": 3.94, "Cu–Cu": 3.94}, "lowest_mixture_of_other_formulas": [{"formula": "Cu2HfS3", "space_group": "P2_1/m", "share_of_atoms": 0.333, "formation_energy_eV_per_atom": -1.026, "structure_is_by_analogy": true}, {"formula": "Li2HfS3", "space_group": "C2/m", "share_of_atoms": 0.333, "formation_energy_eV_per_atom": -1.739, "structure_is_from": "Alexandria"}, {"formula": "Cu3S2", "space_group": "P-42_1m", "share_of_atoms": 0.278, "formation_energy_eV_per_atom": -0.267, "structure_is_by_analogy": true}, {"formula": "Cu", "share_of_atoms": 0.056}], "energy_above_that_mixture_meV_per_atom": 50}, "structure": {"cell": {"a": 5.578}, "sites": [["Li", "1a", 0, 0, 0], ["Cu", "3c", 0, 0.5, 0.5], ["Hf", "1b", 0.5, 0.5, 0.5], ["S", "4e", 0.2543, 0.2543, 0.2543]], "relaxed_in": "r²SCAN", "before_relaxation": {"source": "a calculated one from the Open Quantum Materials Database", "space_group": "P-43m", "cell": {"a": 5.582}, "sites": [["Li", "1a", 0, 0, 0], ["Cu", "3c", 0, 0.5, 0.5], ["Hf", "1b", 0.5, 0.5, 0.5], ["S", "4e", 0.2533, 0.2533, 0.2533]]}}, "notes_on_the_results": {"notes": ["Through its 4 S, Li shares corners with 12 Cu and 4 Hf. Through its 4 S, Cu shares edges with 2 Hf, and corners with 4 Li and 8 Cu (Cu–S–Cu 110°). Through its 4 S, Hf shares edges with 6 Cu, and corners with 4 Li.", "No moments survive from a start with parallel spins.", "The band gap is direct, at Γ."]}, "run_times": {"relaxation_and_ground_state": ["The learned potential PET-MAD, first guess at the structure, which DFT may not use (9 atoms): 13 s on 4 vCPUs (AMD EPYC).", "r²SCAN single point, 3 runs (9 atoms): from 7 s (54 k-points, spin-polarised) to 12 s (256 k-points) on 4 vCPUs, summing to 29 s.", "r²SCAN relaxation (9 atoms, 54 k-points, 5 steps): 8 s on 4 vCPUs (AMD EPYC).", "r²SCAN single point with band energies, 2 runs (9 atoms, 54 k-points): 8 s (bands at 36 k-points) and 11 s (bands at 11 k-points) on 4 vCPUs.", "r²SCAN+SOC single point with band energies (9 atoms, 32 k-points, bands at 7 k-points): 22 s on 4 vCPUs (Intel Xeon).", "Together these used 6.1 vCPU-minutes."]}}